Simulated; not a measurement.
{"formula": "PtIn6Ge2O9", "space_group": "Fm-3m", "property": "refractive index and optical absorption", "method": {"name": "r²SCAN by independent particles, moved to HSE06's gap, without excitons, local fields, phonons or spin–orbit coupling", "program": "dft", "known_error": "In our tests on 54 crystals with direct gaps over 1.2 eV, it missed the refractive index measured below the gap by 3% on average, while Abbe numbers were about a quarter too high, and absorption near the edge was often only half the measured."}, "notes": ["If this gap lies between the filled and the empty d levels of Pt, excitations within that shell can absorb light far below it.", "The onsets share the error of HSE06's gap. We have no test on such crystals, and in our tests on nine compounds of Pd, Pt or Ir without moments, none an oxide, fluoride or chloride, HSE06 missed the measured gap by 0.3 eV on average, either way.", "The remaining notes are on the crystal's structure and ground state.", "The gap of an oxide of Zn, Cd, In or tetravalent Sn in r²SCAN is often half the real one."], "caution": "Some of these results are doubtful; see the notes after them.", "structure": {"cell": {"a": 10.1}, "sites": [["Pt", "4a", 0, 0, 0], ["In", "24e", 0.2615, 0, 0], ["Ge", "8c", 0.25, 0.25, 0.25], ["O", "4b", 0.5, 0.5, 0.5], ["O", "32f", 0.3504, 0.3504, 0.3504]], "relaxed_in": "r²SCAN", "starting_structure": "a measured one from the Crystallography Open Database"}, "values": {"refractive_index_at_long_wavelengths": 2.47, "electronic_permittivity": 6.12, "refractive_index_at_589_nm": 2.71, "abbe_number": null, "onset_of_direct_absorption_at_1_per_μm_eV": 2.65, "onset_above_band_gap_eV": 0.1, "onset_of_direct_absorption_at_10_per_μm_eV": 2.95, "direct_absorption_at_589_nm_per_μm": 0, "efficiency_of_an_ideal_solar_cell_0.5_μm_thick_by_direct_absorption_percent": 9.2}, "ground_state": {"method": "r²SCAN", "program": "dft", "energy_above_hull_meV_per_atom": 0, "magnetic_order": "none"}, "notes_on_the_results": {"notes": ["Every transition is moved up by 0.49 eV, which makes the least direct gap 2.64 eV, as in HSE06. The band gap in HSE06 is 2.55 eV, and without phonons nothing is absorbed between the two.", "The transition across r²SCAN's least direct gap, at X, is allowed: its Kane energy 2|p|²/m is 1.9 eV, as a mean over polarisations. That is summed over the 2 transitions within about 0.03 eV of the lowest.", "Up to 10 eV, the mean ε₂, smoothed, has 5 peaks, of which the lowest in energy and the most prominent are 8.2 at 3.6 eV, 12 at 4.1 eV, 4.1 at 6.6 eV and 5.4 at 7.5 eV.", "The index rises by 0.2933 from 656 to 486 nm, for an Abbe number of 5.8, which doesn't count, since the crystal absorbs at or near those wavelengths.", "Sunlight (AM1.5G) offers 5.6 mA/cm² above the band gap of 2.55 eV, of which a film 500 nm thick on a mirror, with no reflection at its front, absorbs 4.5. With only the radiative loss of a perfect absorber with that gap, a film's efficiency would be 9.2%.", "Spin–orbit coupling, which is left out, narrows the least direct gap by 0.07 eV, and may move the onsets by as much."]}, "run_times": {"this_property": ["HSE06 single point with band energies (18 atoms, 4×4×4 k-mesh, bands at 1 k-point): 70 s on 16 vCPUs (AMD EPYC).", "r²SCAN single point with independent-particle optics, 2 runs (18 atoms, 4×4×4 k-mesh): 7 s (1 k-point for the optics, 32 empty bands) and 59 s (60 empty bands) on 4 vCPUs (AMD EPYC).", "Together these used 23 vCPU-minutes."]}}